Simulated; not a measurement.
{"formula": "Ge2P2S6", "space_group": "Pc", "property": "point defect", "of": {"defect": "S vacancy", "site": ["S", "2a", 0.9667, 0.2328, 0.5529]}, "method": {"name": "DD-RSH-CAM supercell at one k-point, with the atoms held where r²SCAN+rVV10 left them after a search in PBEsol, and corrected for its size", "program": "VASP 6.6.1, with our DFT code for the band gap and the permittivities, and pydefect 0.10.1 for the correction", "known_error": "Seven anion vacancies' levels were 0.2 eV from measured ones on average."}, "notes": ["Charges from +2 to −2 were calculated, in a supercell of 60 atoms whose images lie 9.8 Å apart. There, at one mean-value k-point, away from Γ, VASP relaxed twelve defect structures with PBEsol, and then, with r²SCAN+rVV10, the best at each charge that the defect held. A relaxation stops, often at its first step in the second functional, once it is predicted to gain under 4 meV more in the first or 8 meV in the second, and that gain is counted. One that runs out of steps may have up to 50 meV left. The size correction (after Kumagai and Oba) uses a static permittivity of 9 to 21 by axis. Of three sites it is on the one that is lowest at a charge of 0, by 0.03 and 0.16 eV in PBEsol. Its other charges were started only there, and on another site its levels may differ. Of the six sites that S has, only three were calculated.", "Only the nearest neighbours are listed, so longer bonds may be left out.", "The remaining notes are on the crystal's structure and ground state.", "The gap in r²SCAN+rVV10 is typically 20 to 30% too narrow, by our tests."], "caution": "Some of these results are doubtful; see the notes after them.", "values": {"host_band_gap_eV": 3.21, "stable_charges": [2, 1, 0, -1, -2], "further_charges_may_be_stable": true, "transition_levels": [{"charges": "+2/+1", "above_valence_band_eV": 0.37, "below_conduction_band_eV": 2.84}, {"charges": "+1/0", "above_valence_band_eV": 0.44, "below_conduction_band_eV": 2.77}, {"charges": "0/-1", "above_valence_band_eV": 2.6, "below_conduction_band_eV": 0.6}, {"charges": "-1/-2", "above_valence_band_eV": 2.71, "below_conduction_band_eV": 0.49}]}, "structure": {"cell": {"a": 6.398, "b": 7.442, "c": 11.456, "beta": 123.29}, "sites": [["Ge", "2a", 0, 0.0947, 0], ["Ge", "2a", 0.4294, 0.3554, 0.4645], ["P", "2a", 0.8321, 0.1365, 0.2346], ["P", "2a", 0.8292, 0.3556, 0.3659], ["S", "2a", 0.0524, 0.4567, 0.8591], ["S", "2a", 0.2018, 0.0715, 0.3388], ["S", "2a", 0.4757, 0.4519, 0.276], ["S", "2a", 0.649, 0.0689, 0.7574], ["S", "2a", 0.6759, 0.2262, 0.0384], ["S", "2a", 0.9667, 0.2328, 0.5529]], "relaxed_in": "r²SCAN+rVV10", "starting_structure": "a guess, made by putting other elements into another crystal's structure, and relaxing or resizing it with learned potentials"}, "ground_state": {"method": "r²SCAN+rVV10", "program": "our DFT code", "energy_above_hull_meV_per_atom": 19, "magnetic_order": "none"}, "notes_on_the_results": {"notes": ["VASP then ran DD-RSH-CAM on five of the defect's structures and on the perfect cell, with the atoms held. Those are the states that were stable in r²SCAN or might become so, and the hybrid hasn't tested any other charge. The valence-band top is the perfect cell's highest level, moved by r²SCAN's step from its k-point to the true top, and the gap of 3.2 eV is DD-RSH-CAM's by our DFT code. DD-RSH-CAM's share of exact exchange falls from 100% at short range to 16% at long range, which is the inverse of the crystal's electronic permittivity, and is half way between at 0.4 Å.", "As the Fermi level rises through the gap, the defect's charge seems to go from +2 to +1, then 0, then −1, then −2. (+2/+1) lies 0.37 eV above the valence-band top and 2.84 eV below the conduction-band bottom. (+1/0) lies 0.44 eV above the valence-band top and 2.77 eV below the conduction-band bottom. (0/−1) lies 2.60 eV above the valence-band top and 0.60 eV below the conduction-band bottom. (−1/−2) lies 2.71 eV above the valence-band top and 0.49 eV below the conduction-band bottom.", "Counting from the valence-band top, the study from r²SCAN+rVV10's energies, in HSE06's gap of 2.9 eV, has (+2/+1) at 0.13 eV; (+1/0) at 0.29 eV; (0/−1) at 2.33 eV; (−1/−2) at 2.51 eV. That puts (+2/+1) 2.76 eV, (+1/0) 2.60 eV, (0/−1) 0.56 eV and (−1/−2) 0.38 eV below HSE06's conduction-band bottom.", "At a charge of 0, its nearest P (at first 2.03 Å away) moves about 0.15 Å inwards, and one Ge and one S have formed a bond of 2.64 Å. At a charge of −1, with one unpaired electron and 73% of the atoms' spin on one Ge, its nearest P (at first 2.03 Å away) moves about 0.15 Å inwards. At a charge of +1, with one unpaired electron and 55% of the atoms' spin on one S and one P, its nearest P (at first 2.03 Å away) moves about 0.05 Å outwards, and one Ge and one S have formed a bond of 2.63 Å. At a charge of −2, one P atom nearby moves 1.1 Å towards the site, and then has 2 S at 2.12 to 2.14 Å, while one other P atom moves 0.7 Å. At a charge of +2, its nearest P (at first 2.03 Å away) moves about 0.65 Å outwards, and one Ge and one S have formed a bond of 2.61 Å.", "At a charge of +1, DD-RSH-CAM leaves a force of 0.7 eV/Å, net of any in the perfect cell, on an atom, so that state might gain up to some tenths of an eV by relaxing.", "The study in r²SCAN has these doubts, which the hybrid hasn't tested. A separate search, for the crystal's doping limits, found this defect lower, with a formation energy at the valence-band top of 5.12 eV at a charge of −2, 7.84 eV at −3 and 10.45 eV at −4, though perhaps on another site. So a stable charge or a level may be missing or wrong here.", "The charges +1 and −1 are stable by 0.05 eV at most, which is within this method's error, so they may not all be stable. In the study in r²SCAN, the last hole at a charge of +2 and +1 is bound hardly more deeply, if at all, than one that traps itself in the perfect crystal, which gains perhaps 0.23 eV with its self-interaction avoided. So it may belong or pass to the host, and those charges may not be stable."]}, "run_times": {"this_property": ["Our DFT code, r²SCAN DFPT permittivity and Born charges with their ground state (20 atoms, 36 k-points, further k-points of its own for the field's response): 48 s on 16 vCPUs (Intel Xeon).", "Our DFT code, RPA@r²SCAN dielectric matrix at one q-point with its ground state (20 atoms, 2 k-points, 1,902 empty bands, 150 eV screening cutoff): 56 s on 16 vCPUs (AMD EPYC).", "Our DFT code, DD-RSH-CAM single point (20 atoms, 24 k-points): 3.1 min on 16 vCPUs (AMD EPYC).", "Our DFT code, DD-RSH-CAM's screened stand-in single point with band energies (20 atoms, 24 k-points, bands at 3 k-points): 6.8 min on 16 vCPUs (Intel Xeon).", "Our DFT code, r²SCAN single point (20 atoms, 24 k-points): 17 s on 4 vCPUs (AMD EPYC).", "Our DFT code, r²SCAN single point (20 atoms, 90 k-points): 13 s on 16 vCPUs (AMD EPYC).", "Our DFT code, r²SCAN single point with band energies, 2 runs (20 atoms, 24 k-points): 14 s (bands at 33 k-points) and 28 s (bands at 75 k-points) on 16 vCPUs (AMD EPYC).", "Our DFT code, r²SCAN single point with band energies (20 atoms, 24 k-points, bands at 9 k-points): 22 s on 4 vCPUs (AMD EPYC).", "Our DFT code, HSE06 single point with band energies (20 atoms, 24 k-points, bands at 3 k-points): 5.4 min on 16 vCPUs (AMD EPYC).", "Our DFT code, r²SCAN single point with band energies (20 atoms, 54 k-points, bands at 4 k-points): 7 s on 16 vCPUs (AMD EPYC).", "Our DFT code, r²SCAN DFPT Γ-point phonons, permittivity and Born charges with their ground state (20 atoms, 36 k-points, further k-points of its own for the field's response): 91 s on 16 vCPUs (AMD EPYC).", "pydefect, finite-size charge corrections, 16 runs: 2 to 3 s each on 4 vCPUs (AMD EPYC), summing to 37 s.", "Its runs, timed or not, include those on the perfect crystal, and the semilocal search for the defect's structures."]}}